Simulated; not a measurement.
{"formula": "La3Zn3SbSi2O14", "space_group": "P321", "property": "band gap under pressure", "method": {"name": "r²SCAN, from cells of slightly less and more volume with the shape and atoms relaxed, at 0 K", "program": "dft", "known_error": "In our tests of r²SCAN on nine mostly stiff crystals without moments, the gap's dE/d ln V was on average 1.0 eV from the measured one and its dE/dP 7 meV per GPa, though a soft crystal's error per GPa can be many times that."}, "notes": ["The slopes leave out spin–orbit coupling, which can change them.", "The remaining notes are on the crystal's structure and ground state.", "The gap in r²SCAN is typically 20 to 30% too narrow, by our tests."], "values": {"gap_slope_with_pressure_meV_per_GPa": 15.6, "gap_slope_with_log_volume_eV": -1.84, "least_direct_gap_slope_with_log_volume_eV": -1.65, "hydrostatic_bulk_modulus_GPa": 118}, "structure": {"cell": {"a": 8.27, "c": 5.162}, "sites": [["La", "3e", 0.4244, 0, 0], ["Zn", "3f", 0.7575, 0, 0.5], ["Sb", "1a", 0, 0, 0], ["Si", "2d", "1/3", "2/3", 0.5578], ["O", "2d", "1/3", "2/3", 0.243], ["O", "6g", 0.0876, 0.2271, 0.2176], ["O", "6g", 0.1618, 0.682, 0.691]], "relaxed_in": "r²SCAN", "starting_structure": "a calculated one from the Open Quantum Materials Database"}, "ground_state": {"method": "r²SCAN", "program": "dft", "energy_above_hull_meV_per_atom": 2, "band_gap_eV": 3.99, "band_gap_with_spin_orbit_eV": 3.99, "magnetic_order": "none"}, "notes_on_the_results": {"notes": ["With 2% less and more volume (steps of 0.02 in ln V), and the shape and atoms relaxed, the pressure changes by +2.46 and −2.28 GPa, which is a bulk modulus of 118 GPa. Each 1% of volume changes a by 0.41% and c by 0.18%.", "The r²SCAN gap changes by +35 meV when squeezed and by −38 meV when stretched, so dE/d ln V is −1.84 eV and dE/dP is 15.6 meV per GPa.", "The least direct gap changes by +29 meV when squeezed and by −37 meV when stretched, so its dE/d ln V is −1.65 eV and its dE/dP is 13.9 meV per GPa."]}, "run_times": {"this_property": ["r²SCAN relaxation in a fixed cell, 5 runs (23 atoms, 175 k-points): from 15 s (2 steps) to 26 s (4 steps) on 16 vCPUs (AMD EPYC), summing to 1.8 min.", "r²SCAN single point with band energies, 3 runs (23 atoms, 36 k-points, bands at 16 k-points): 14 to 18 s each on 4 vCPUs (AMD EPYC), summing to 47 s.", "Together these used 32 vCPU-minutes."]}}